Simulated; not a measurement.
{"formula": "TaV2", "space_group": "Fd-3m", "property": "electron–phonon coupling and superconductivity", "method": {"name": "Harmonic phonons and their coupling to the electrons by linear response in r²SCAN, without spin–orbit coupling, and then the isotropic Eliashberg equations, with an assumed μ* of 0.13, the conventional value (arXiv:cond-mat/9604124), which we take at the phonons' root mean square energy", "program": "dft", "known_error": "In our tests on 39 superconductors it gave 0.3 to 5.5 times the measured transition temperature, and typically 1.3 times, on 20 its λ was typically 1.5 times the value inferred from experiment, and a few metals that hardly superconduct, or don't, got transitions of up to 12 K."}, "notes": ["The mesh of phonons stands for a supercell 12 Å wide. The electrons' smearing of 0.4 eV, with which the phonons were calculated, can hide a weak charge-density wave. For the sums over the Fermi surface, the phonons and their coupling were interpolated onto a much denser mesh.", "In our test, V and two compounds of Ni got three to five times their measured transitions, and other crystals that are rich in V, Cr or Ni may too.", "Our own script gets the gap at 0 K, which is Δ and not 2Δ, from the isotropic transition by Mitrović's fit, the coherence length from that gap, and the penetration depth from λ and the plasma energy, as means over directions for a crystal without defects.", "The remaining notes are on the crystal's structure and ground state.", "A real form can lie above another if it is made at high pressure or temperature. DFT can also misrank two forms, as r²SCAN puts rutile above anatase, and hcp Co above bcc."], "caution": "Some of these results are doubtful; see the notes after them.", "values": {"electron_phonon_coupling_lambda": 1.09, "lambda_by_the_element_that_moves": {"Ta": 0.41, "V": 0.68}, "three_lowest_branches_share_of_lambda_percent": 30, "most_strongly_coupled_share_of_the_zone_that_gives_half_of_lambda_percent": 45, "superconducting_temperature_K": 14, "superconducting_temperature_at_other_mu_star_K": {"0.10": 17, "0.16": 12}, "superconducting_temperature_anisotropic_K": 17, "superconducting_temperature_by_mcmillans_formula_K": 14, "superconducting_temperature_by_allen_and_dynes_formula_K": 15, "superconducting_gap_meV": 2.4, "gap_spread_percent": 50, "london_penetration_depth_nm": 89, "coherence_length_nm": 6.8, "sommerfeld_coefficient_with_phonon_enhancement_mJ_per_K2_per_mol_of_formula_units": 33, "states_of_both_spins_at_fermi_level_per_eV_per_atom": 2.23, "plasma_energy_eV": 3.2, "root_mean_square_fermi_speed_1e6_m_per_s": 0.16, "coupling_weighted_logarithmic_mean_phonon_energy_meV": 17, "coupling_weighted_root_mean_square_phonon_energy_meV": 22, "lambda_times_mean_square_phonon_energy_meV2": 550, "phonon_energy_below_which_half_of_lambda_lies_meV": 21, "highest_phonon_energy_meV": 45}, "measured": ["Measured: superconducting temperature 3.6 K (C-15)."], "structure": {"origin_choice": 2, "cell": {"a": 7.099}, "sites": [["Ta", "8a", 0.125, 0.125, 0.125], ["V", "16d", 0.5, 0.5, 0.5]], "relaxed_in": "r²SCAN", "starting_structure": "a measured one from the Crystallography Open Database"}, "ground_state": {"method": "r²SCAN", "program": "dft", "energy_above_hull_meV_per_atom": 15, "magnetic_order": "none"}, "notes_on_the_results": {"notes": ["The density of states is averaged over much less than 0.1 eV, and a mean over that range differs from it.", "The anisotropic transition temperature is from equations that let the gap vary over the Fermi surface, and follow the density of states away from the Fermi level. At a quarter of that temperature, the middle 90% of the states at the Fermi level have gaps of 2.26 to 3.64 meV, a spread of 50% of their mean.", "With an eighth of the points on the mesh for the Fermi surface, λ comes out within 1%, and the transition within 0.1 K. The density of states on the mesh for the Fermi surface is 7% above the converged one, so λ is probably about as much too high. The figure that is given for the states at the Fermi level is the converged one, and not the mesh's. There were 2 runs, in which the phonons' mesh, the k-points and the Fermi surface's mesh stood for supercells of the following widths. At 12, 37 and 98 Å, the Fermi surface wasn't well resolved, and λ was 1.09. The run at 12, 37 and 148 Å gave this result. The phonons' own mesh wasn't refined. At q = (0.5, 0.5, 0.5) in the reciprocal axes of the cell that is given, where a distortion would double the primitive cell, the phonons are merely interpolated, so an instability there could be missed.", "The Fermi level lies on a narrow peak, where the density of states is 52% above its mean over about 0.2 eV either way. The smeared phonons don't feel that peak, and scattering would wash it out, so λ may be too high. Spin fluctuations are left out, and if they are strong here they would lower the transition, or remove it. Spin–orbit coupling is left out, which may matter with Ta.", "The remaining notes are on the crystal's structure and ground state.", "The crystal lies 15 meV per atom above another structure of this formula, one built by analogy in space group P6_3/mmc."]}, "run_times": {"this_property": ["r²SCAN single point, 2 runs (6 atoms): 4 s (5×5×5 k-mesh) and 7 s (1,024 k-points) on 4 vCPUs (AMD EPYC).", "r²SCAN relaxation (6 atoms, 432 k-points, 4 steps): 10 s on 4 vCPUs (AMD EPYC).", "r²SCAN DFPT electron–phonon coupling with its ground state, Boltzmann resistivity and Eliashberg equations (6 atoms, 432 k-points, 16-point q-mesh, 8,192-point fine k- and q-mesh): 10 min on 16 vCPUs (AMD EPYC).", "r²SCAN DFPT electron–phonon coupling with its ground state, Boltzmann resistivity and Eliashberg equations (6 atoms, 432 k-points, 16-point q-mesh, 27,648-point fine k- and q-mesh): 14 min on 60 vCPUs (Intel Xeon).", "Together these used 16 vCPU-hours."]}}